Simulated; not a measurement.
{"formula": "Cu3MoCl9", "space_group": "Cc", "property": "Bader charges", "method": {"name": "r²SCAN+rVV10, with Bader's analysis of the density", "program": "our DFT code", "known_error": "In our tests on over 100 crystals, our DFT code's and VASP's mean charges of an element differed by 0.01 e in the median, and by about 0.3 e at most, in perchlorates, where our DFT code's match a calculation with all the electrons."}, "notes": ["Sites are numbered by element in the order of the structure's list, and are given only where an element's atoms differ by 0.05 e or more.", "A Bader charge is not an oxidation state: in a salt it's usually smaller, and in an alloy it also counts how the atoms share the space.", "Our own script averages the atoms' charges, and gives any maximum of the density on a bond between two like atoms of a non-metal or metalloid to those atoms.", "Electrons between the atoms, as in an electride, count as an atom's unless the density has a maximum there.", "The remaining notes are on the crystal's structure and ground state.", "r²SCAN binds monovalent Cu in halides too weakly against divalent Cu and the metal, by 0.3 to 0.5 eV for each Cu atom in our tests against measurement. So it makes the real CuCl, CuBr and CuI unstable, and halides with less Cu too stable.", "Without a U, r²SCAN+rVV10 can turn an insulating oxide or halide with moments into a metal.", "r²SCAN+rVV10 can give a metal moments that are too large, or that the real one lacks, and can choose the wrong order."], "structure": {"cell": {"a": 15.535, "b": 8.823, "c": 12.158, "beta": 129.04}, "sites": [["Cu", "4a", 0, 0.0514, 0], ["Cu", "4a", 0.0639, 0.3453, 0.8752], ["Cu", "4a", 0.3838, 0.1485, 0.6244], ["Mo", "4a", 0.2064, 0.3286, 0.6971], ["Cl", "4a", 0.0491, 0.1798, 0.6131], ["Cl", "4a", 0.0718, 0.4777, 0.0484], ["Cl", "4a", 0.1187, 0.1178, 0.9678], ["Cl", "4a", 0.2082, 0.4213, 0.8829], ["Cl", "4a", 0.2104, 0.2426, 0.5159], ["Cl", "4a", 0.3226, 0.1379, 0.8384], ["Cl", "4a", 0.344, 0.489, 0.2667], ["Cl", "4a", 0.3994, 0.0886, 0.1745], ["Cl", "4a", 0.4802, 0.3411, 0.6494]], "relaxed_in": "r²SCAN+rVV10", "starting_structure": "a calculated one from the Alexandria database"}, "values": {"mean_charges_e": {"Cu": 0.86, "Mo": 1.97, "Cl": -0.51}, "charges_of_unlike_sites_e": {"Cl1": -0.5, "Cl2": -0.55, "Cl3": -0.51, "Cl4": -0.51, "Cl5": -0.48, "Cl6": -0.43, "Cl7": -0.51, "Cl8": -0.52, "Cl9": -0.55}, "mean_basin_volumes_Å3": {"Cu": 14.4, "Mo": 12.0, "Cl": 28.3}}, "ground_state": {"method": "r²SCAN+rVV10", "program": "our DFT code", "energy_above_hull_meV_per_atom": 94, "magnetic_order": "ferrimagnetic"}, "notes_on_the_results": {"notes": ["The basins leave out 4% of the cell, where the density is under 0.001 electrons per bohr³."]}, "run_times": {"this_property": ["Our DFT code, r²SCAN+rVV10 single point with Bader charges (26 atoms, 144 k-points, spin-polarised): 6.7 min on 16 vCPUs (Intel Xeon)."]}}